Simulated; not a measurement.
{"formula": "Li6WN4", "space_group": "P4_2/nmc", "property": "infrared spectrum", "method": {"name": "r²SCAN, from the harmonic vibrations at Γ and the Born charges", "program": "dft", "known_error": "In our tests of r²SCAN on 200 measured infrared and Raman lines of 41 crystals, half of the frequencies were within 1.6% and nine in ten within 7%, soft ones worst, but no intensity was compared with a measurement."}, "notes": ["By symmetry, the optical modes are 4A1g + 6B1g + 2B2g + 9Eg, seen in Raman spectra alone; 5A2u + 8Eu, seen in infrared spectra alone; and 2A1u + 3A2g + 3B1u + 4B2u, seen in neither.", "Only a few kinds of bond are examined in naming a mode's motion, so it may also stretch others.", "The lines are at their harmonic, transverse frequencies. Stability away from Γ wasn't calculated. Intensities are areas, averaged over directions and for a mole of the formula as it's written. A relative one has the largest as 100, and is null where symmetry forbids the line. Brackets give the direction of the field that is absorbed. Only the main shares of the kinetic energy are given.", "The values leave out spin–orbit coupling.", "The remaining notes are on the crystal's structure and ground state.", "The gap in r²SCAN is typically 20 to 30% too narrow, by our tests."], "caution": "Some of these results are doubtful; see the notes after them.", "values": {"infrared_active_lines": 13, "strongest_line_cm-1": 748, "its_intensity_km_per_mol": 2461, "total_intensity_km_per_mol": 7866, "highest_polar_longitudinal_frequency_cm-1": 897, "lines": [{"frequency_cm-1": 140, "symmetry": "Eg", "relative_intensity": null, "raman_active": true, "kinetic_energy": "W 80%, N 16%", "motion": "shifts WN₄ groups"}, {"frequency_cm-1": 140, "symmetry": "B1g", "relative_intensity": null, "raman_active": true, "kinetic_energy": "W 89%", "motion": "shifts WN₄ groups"}, {"frequency_cm-1": 241, "symmetry": "Eu (⊥ c)", "relative_intensity": 11, "raman_active": false, "kinetic_energy": "Li 72%, N 25%"}, {"frequency_cm-1": 262, "symmetry": "A2u (∥ c)", "relative_intensity": 2, "raman_active": false, "kinetic_energy": "Li 95%"}, {"frequency_cm-1": 264, "symmetry": "B1u", "relative_intensity": null, "raman_active": false, "kinetic_energy": "N 65%, Li 35%", "motion": "turns WN₄ groups"}, {"frequency_cm-1": 267, "symmetry": "A1g", "relative_intensity": null, "raman_active": true, "kinetic_energy": "Li 97%"}, {"frequency_cm-1": 271, "symmetry": "Eg", "relative_intensity": null, "raman_active": true, "kinetic_energy": "Li 95%"}, {"frequency_cm-1": 278, "symmetry": "Eu (⊥ c)", "relative_intensity": 0, "raman_active": false, "kinetic_energy": "Li 62%, N 29%"}, {"frequency_cm-1": 300, "symmetry": "B1u", "relative_intensity": null, "raman_active": false, "kinetic_energy": "Li 81%, N 19%"}, {"frequency_cm-1": 309, "symmetry": "A2u (∥ c)", "relative_intensity": 2, "raman_active": false, "kinetic_energy": "Li 55%, W 24%, N 21%"}, {"frequency_cm-1": 310, "symmetry": "Eg", "relative_intensity": null, "raman_active": true, "kinetic_energy": "N 89%", "motion": "turns WN₄ groups"}, {"frequency_cm-1": 338, "symmetry": "Eu (⊥ c)", "relative_intensity": 0, "raman_active": false, "kinetic_energy": "N 53%, Li 47%"}, {"frequency_cm-1": 352, "symmetry": "A2g", "relative_intensity": null, "raman_active": false, "kinetic_energy": "N 68%, Li 32%", "motion": "turns WN₄ groups"}, {"frequency_cm-1": 366, "symmetry": "B2g", "relative_intensity": null, "raman_active": true, "kinetic_energy": "Li 85%, N 15%"}, {"frequency_cm-1": 374, "symmetry": "A2u (∥ c)", "relative_intensity": 11, "raman_active": false, "kinetic_energy": "Li 61%, N 39%"}, {"frequency_cm-1": 380, "symmetry": "A1u", "relative_intensity": null, "raman_active": false, "kinetic_energy": "Li 57%, N 43%"}, {"frequency_cm-1": 382, "symmetry": "Eg", "relative_intensity": null, "raman_active": true, "kinetic_energy": "Li 98%"}, {"frequency_cm-1": 383, "symmetry": "Eu (⊥ c)", "relative_intensity": 5, "raman_active": false, "kinetic_energy": "Li 62%, N 29%"}, {"frequency_cm-1": 388, "symmetry": "A2g", "relative_intensity": null, "raman_active": false, "kinetic_energy": "Li 71%, N 29%"}, {"frequency_cm-1": 397, "symmetry": "B1g", "relative_intensity": null, "raman_active": true, "kinetic_energy": "N 75%, Li 23%", "motion": "bends WN₄ groups"}, {"frequency_cm-1": 408, "symmetry": "B1g", "relative_intensity": null, "raman_active": true, "kinetic_energy": "Li 80%, N 19%"}, {"frequency_cm-1": 421, "symmetry": "Eg", "relative_intensity": null, "raman_active": true, "kinetic_energy": "Li 60%, N 40%"}, {"frequency_cm-1": 429, "symmetry": "A1g", "relative_intensity": null, "raman_active": true, "kinetic_energy": "N 91%", "motion": "bends WN₄ groups"}, {"frequency_cm-1": 441, "symmetry": "A1u", "relative_intensity": null, "raman_active": false, "kinetic_energy": "N 57%, Li 43%", "motion": "bends WN₄ groups"}, {"frequency_cm-1": 455, "symmetry": "B2u", "relative_intensity": null, "raman_active": false, "kinetic_energy": "N 81%, Li 19%", "motion": "bends WN₄ groups"}, {"frequency_cm-1": 460, "symmetry": "Eu (⊥ c)", "relative_intensity": 83, "raman_active": false, "kinetic_energy": "Li 82%, N 17%"}, {"frequency_cm-1": 466, "symmetry": "A1g", "relative_intensity": null, "raman_active": true, "kinetic_energy": "Li 94%"}, {"frequency_cm-1": 485, "symmetry": "Eu (⊥ c)", "relative_intensity": 12, "raman_active": false, "kinetic_energy": "Li 63%, N 35%"}, {"frequency_cm-1": 493, "symmetry": "Eg", "relative_intensity": null, "raman_active": true, "kinetic_energy": "Li 75%, N 24%"}, {"frequency_cm-1": 498, "symmetry": "B1u", "relative_intensity": null, "raman_active": false, "kinetic_energy": "Li 83%, N 17%"}, {"frequency_cm-1": 513, "symmetry": "B2u", "relative_intensity": null, "raman_active": false, "kinetic_energy": "Li 80%, N 20%"}, {"frequency_cm-1": 519, "symmetry": "Eg", "relative_intensity": null, "raman_active": true, "kinetic_energy": "Li 71%, N 27%"}, {"frequency_cm-1": 530, "symmetry": "B2g", "relative_intensity": null, "raman_active": true, "kinetic_energy": "N 85%, Li 15%", "motion": "bends WN₄ groups"}, {"frequency_cm-1": 534, "symmetry": "A2g", "relative_intensity": null, "raman_active": false, "kinetic_energy": "Li 97%"}, {"frequency_cm-1": 549, "symmetry": "B1g", "relative_intensity": null, "raman_active": true, "kinetic_energy": "Li 100%"}, {"frequency_cm-1": 551, "symmetry": "B2u", "relative_intensity": null, "raman_active": false, "kinetic_energy": "Li 98%"}, {"frequency_cm-1": 555, "symmetry": "A2u (∥ c)", "relative_intensity": 38, "raman_active": false, "kinetic_energy": "Li 68%, N 30%"}, {"frequency_cm-1": 564, "symmetry": "B1g", "relative_intensity": null, "raman_active": true, "kinetic_energy": "Li 90%"}, {"frequency_cm-1": 598, "symmetry": "Eg", "relative_intensity": null, "raman_active": true, "kinetic_energy": "Li 91%"}, {"frequency_cm-1": 600, "symmetry": "Eu (⊥ c)", "relative_intensity": 27, "raman_active": false, "kinetic_energy": "Li 93%"}, {"frequency_cm-1": 748, "symmetry": "Eu (⊥ c)", "relative_intensity": 100, "raman_active": false, "kinetic_energy": "N 86%", "motion": "stretches W–N antisymmetrically"}, {"frequency_cm-1": 757, "symmetry": "Eg", "relative_intensity": null, "raman_active": true, "kinetic_energy": "N 89%", "motion": "stretches W–N antisymmetrically"}, {"frequency_cm-1": 774, "symmetry": "B1g", "relative_intensity": null, "raman_active": true, "kinetic_energy": "N 87%", "motion": "stretches W–N antisymmetrically"}, {"frequency_cm-1": 832, "symmetry": "A2u (∥ c)", "relative_intensity": 28, "raman_active": false, "kinetic_energy": "N 88%", "motion": "stretches W–N antisymmetrically"}, {"frequency_cm-1": 908, "symmetry": "A1g", "relative_intensity": null, "raman_active": true, "kinetic_energy": "N 100%", "motion": "stretches W–N symmetrically"}, {"frequency_cm-1": 918, "symmetry": "B2u", "relative_intensity": null, "raman_active": false, "kinetic_energy": "N 97%", "motion": "stretches W–N symmetrically"}]}, "structure": {"origin_choice": 2, "cell": {"a": 6.645, "c": 4.889}, "sites": [["Li", "4d", 0.25, 0.25, 0.1701], ["Li", "8f", 0.537, 0.463, 0.25], ["W", "2a", 0.75, 0.25, 0.75], ["N", "8g", 0.25, 0.5087, 0.4499]], "relaxed_in": "r²SCAN", "starting_structure": "a calculated one from the Materials Project"}, "ground_state": {"method": "r²SCAN", "program": "dft", "energy_above_hull_meV_per_atom": 0, "magnetic_order": "none"}, "notes_on_the_results": {"notes": ["The second strongest line, at 460 cm⁻¹, is 83% as strong as the strongest, so a small error could make them change places.", "The Born charges, as means over directions and each element's atoms, are 0.99 for Li, 2.92 for W and −2.21 for N. A line's dipole needn't follow from the mean Born charges, since their principal values run from 0.42 to 1.33 for Li, from 2.14 to 3.31 for W and from −3.62 to −1.46 for N."]}, "run_times": {"this_property": ["r²SCAN DFPT Γ-point phonons, permittivity and Born charges with their ground state (22 atoms, 48 k-points, further k-points of its own for the field's response): 30 s on 16 vCPUs (AMD EPYC)."]}}